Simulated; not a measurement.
{"formula": "Eu2Re6S11", "space_group": "R-3c", "property": "band gap and magnetic moments under pressure", "method": {"name": "r²SCAN, from cells of slightly less and more volume with the shape and atoms relaxed, at 0 K", "program": "dft", "known_error": "In our tests of r²SCAN on nine mostly stiff crystals without moments, the gap's dE/d ln V was on average 1.0 eV from the measured one and its dE/dP 7 meV per GPa, though a soft crystal's error per GPa can be many times that, and those tests say nothing of a magnet's slopes."}, "notes": ["The slopes leave out spin–orbit coupling, which can change them.", "The remaining notes are on the crystal's structure and ground state.", "r²SCAN can make the volume of a compound of divalent Eu 5% too small.", "r²SCAN puts europium's filled 4f states too high, so the real gap may be much wider than r²SCAN's.", "With spin–orbit coupling a gap in r²SCAN is usually too narrow, so it needn't be nearer the real one than the gap without.", "r²SCAN can choose the wrong magnetic order, or give one to a crystal that really has none."], "caution": "The crystal's structure or ground state is in some doubt; see the notes after the results.", "structure": {"cell": {"a": 9.068, "c": 31.553}, "sites": [["Eu", "12c", 0, 0, 0.1899], ["Re", "36f", 0.0288, 0.178, 0.4658], ["S", "12c", 0, 0, 0.0927], ["S", "18e", 0.7485, 0, 0.25], ["S", "36f", 0.0024, 0.3891, 0.1968]], "relaxed_in": "r²SCAN", "starting_structure": "a measured one from the Crystallography Open Database"}, "values": {"gap_slope_with_pressure_meV_per_GPa": -33.4, "gap_slope_with_log_volume_eV": 2.02, "least_direct_gap_slope_with_log_volume_eV": 2.01, "log_moment_slope_with_log_volume": 0.01, "hydrostatic_bulk_modulus_GPa": 60.5}, "ground_state": {"method": "r²SCAN", "program": "dft", "energy_above_hull_meV_per_atom": 0, "band_gap_eV": 0.75, "band_gap_with_spin_orbit_eV": 0.48, "magnetic_order": "ferromagnetic", "kind_of_order_is_decided_in_this_method": false}, "notes_on_the_results": {"notes": ["With 2% less and more volume (steps of 0.02 in ln V), and the shape and atoms relaxed, in the same magnetic order, the pressure changes by +1.28 and −1.14 GPa, which is a bulk modulus of 60.5 GPa. Each 1% of volume changes a by 0.46% and c by 0.08%.", "The r²SCAN gap changes by −38 meV when squeezed and by +43 meV when stretched, so dE/d ln V is 2.02 eV and dE/dP is −33.4 meV per GPa.", "The least direct gap changes by −38 meV when squeezed and by +43 meV when stretched, so its dE/d ln V is 2.01 eV and its dE/dP is −33.1 meV per GPa.", "The integral of the spin density's size, which is 0.75 μB per atom, changes by −0.02% when squeezed and by +0.03% when stretched, so d ln m/d ln V is 0.01. The net moment doesn't change.", "The remaining notes are on the crystal's structure and ground state.", "The magnetic order is undecided, since the lowest states are too close to rank with confidence.", "The ground state's band edges weren't searched for again with spin–orbit coupling, so its gap with that may be too wide."]}, "run_times": {"this_property": ["r²SCAN relaxation in a fixed cell, 5 runs (38 atoms, 4×4×4 k-mesh, spin-polarised): from 33 s (1 step) to 1.7 min (5 steps) on 16 vCPUs, summing to 5.9 min.", "r²SCAN single point with band energies, 3 runs (38 atoms, 4×4×4 k-mesh, spin-polarised): from 40 s (bands at 16 k-points) to 1.8 min (bands at 25 k-points) on 16 vCPUs, summing to 3.2 min.", "Together these used 2.4 vCPU-hours."]}}